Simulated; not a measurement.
{"material": "ZrSi on InAlAs₂(001)", "family": "semiconductors under one contact", "design": {"semiconductor": "InAlAs2", "face": "(001)", "contact": "ZrSi"}, "name": "ZrSi on InAlAs₂(001)", "semiconductor": "InAlAs2", "semiconductor_face": "(001)", "contact": "ZrSi", "contact_structure": "FeB type", "contact_space_group": "Pnma", "spin": "none, so any magnetic order is left out", "terminating_element": null, "segregated_element": null, "method": "Periodic cells of alternating semiconductor and contact, each with two interfaces and its own orientation of the contact, which takes the strain. The learned potential PET-MAD chose each cell's endings and arrangement. Our DFT code then relaxed all but the semiconductor's middle in r²SCAN (PAW, 480 eV). A barrier joins r²SCAN's Fermi level to the bulk's HSE06 band edges through the electrostatic potential in that middle, with spin–orbit coupling in the valence edge. It and the interface energy are means of the cell's two interfaces. The interface energy is against the bulk semiconductor and the strained contact, whose strain energy is the learned potential's, at the chemical potentials given, which are in the middle of any range that is left free, and against the pure element for any added atoms. That with no reservoir has each cell at the potentials that favour it least, of those that the two crystals allow with the difference between the two mixed elements held as given. A relaxation has settled once its forces are under 0.12 eV/Å and the next step promises under 0.03 eV, or once they are under 0.35 eV/Å and two steps have gained under 0.03 eV.", "check_against_measurements": {"summary": "The calculated electron barriers were compared with 84 published values, for cleanly laid metals and a few silicides on 16 semiconductors, and their difference between two semiconductors under one contact was 0.42 eV off (root mean square), or 0.38 eV without two partly finished cases. Diamond, SiC, GaN and ZnO were then set aside, as their barriers had been 0.6 to 1.2 eV off in separate checks of changing the contact, and on the other eleven it was 0.30 eV off, against 0.58 eV for predicting none, with barriers that were 0.16 eV too low on average, and nearly 0.4 eV on ZnS, ZnTe and CdTe. The difference between two contacts on one III–V crystal was worse than predicting none, and so was that between two nitrides or other such compounds on Si or Ge. On Ge, counting a later comparison, six of the seven contacts that were calculated under 0.35 eV measure 0.49 to 0.60. The ordered alloys, InAs, GaSb, AlSb, AlP, BP, BAs, BeTe, CdSe, the polar faces of CdS, compound contacts on any of these but Si and Ge, hole barriers, interface energies and the effect of changing the face are unchecked.", "properties": {"electron barrier": {"bar": "missed, with an error in a change of 0.42 eV, against a bar of 0.40 and 1.50 for predicting no change, once two partly finished cases are counted", "least_change_taken_as_resolved": "0.45 eV"}}, "failed": {"a barrier's change between two contacts on one III–V crystal": "an error in a change of 0.22 eV, against a bar of 0.40 and 0.17 for predicting no change", "a barrier's change between two nitrides or other such compounds on Si or Ge": "an error in a change of 0.36 eV, against a bar of 0.40 and 0.26 for predicting no change"}}, "notes": ["arsenic's chemical potential is against its layers as r²SCAN relaxed them, which lie much further apart than in grey arsenic", "every interface is clean and at 0 K; the search lets the outer 3 to 4 Å of each crystal mix, which for a reactive metal can take up most or all of the contact, as that may be only 11 Å thick", "the search is short and can miss the lowest arrangement, and the barriers have no image lowering or band bending", "the k-mesh is shifted to leave out the zone's centre, so states at a band's very edge aren't sampled; a negative barrier means that the Fermi level lies in the band, and its size is rough", "VASP supplied the band edges' small steps from the k-mesh to the true extrema, and the spin–orbit shift", "the two mixed elements' chemical potentials differ as the energies of formation of InAs and AlAs do, or as nearly as the contact allows", "InAlAs₂ is an ordered crystal, which stands for the alloy with equal parts"], "caution": "Some of these results are doubtful; see the notes after them.", "electron_barrier_eV": 0.54, "hole_barrier_eV": 0.82, "hse06_band_gap_eV": 1.36, "interface_energy_J_per_m2": 0.56, "interface_energy_with_no_reservoir_J_per_m2": 1.53, "values_are": "means over the cells", "cells_without_a_result": 0, "barrier_standard_error_eV": 0.12, "barrier_standard_error_is": "from the difference between a cell's two interfaces", "chemical_potentials_against_the_elements_eV": {"In": -0.37, "Al": -0.85, "As": -0.37, "Zr": -0.99, "Si": -0.99}, "cells": [{"contact_face": "(100)", "contact_strains_percent": [4.9, -2.0], "area_angstrom2": 103.6, "formula": "Al24As55In25Si30Zr40", "electron_barrier_eV": 0.64, "hole_barrier_eV": 0.72, "interface_energy_J_per_m2": 0.6, "rough_electron_barriers_at_the_semiconductors_upper_and_lower_faces_from_the_field_in_its_middle_eV": [0.43, 0.84], "k_mesh": [4, 2, 1], "largest_force_eV_per_angstrom": 0.109, "relaxation_settled": true, "thickest_mixed_layer_angstrom": 0.0, "contact_atoms": 70, "contact_atoms_over_3.6_angstrom_from_the_semiconductors": 49, "structure_from_the_learned_potential": {"lattice_angstrom": [[4.156, 8.311, 0.0], [-8.311, 8.311, 0.0], [3.2, -5.159, 38.079]], "species": ["Si", "Si", "Si", "Si", "Si", "Si", "Si", "Si", "Si", "Si", "Zr", "Zr", "Zr", "Zr", "Zr", "Zr", "Zr", "Zr", "Zr", "Zr", "As", "As", "As", "As", "As", "As", "As", "In", "In", "In", "In", "In", "In", "As", "As", "As", "As", "As", "As", "Al", "Al", "Al", "Al", "Al", "Al", "As", "As", "As", "As", "As", "As", "In", "In", "In", "In", "In", "In", "As", "As", "As", "As", "As", "As", "Al", "Al", "Al", "Al", "Al", "Al", "As", "As", "As", "As", "As", "As", "In", "In", "In", "In", "In", "In", "As", "As", "As", "As", "As", "As", "Al", "Al", "Al", "Al", "Al", "Al", "As", "As", "As", "As", "As", "As", "In", "In", "In", "In", "In", "In", "As", "As", "As", "As", "As", "As", "Al", "Al", "Al", "Al", "Al", "In", "Al", "As", "As", "As", "As", "As", "As", "Zr", "Zr", "Zr", "Zr", "Zr", "Zr", "Zr", "Zr", "Zr", "Zr", "Si", "Si", "Si", "Si", "Si", "Si", "Si", "Si", "Si", "Si", "Zr", "Zr", "Zr", "Zr", "Zr", "Zr", "Zr", "Zr", "Zr", "Zr", "Si", "Si", "Si", "Si", "Si", "Si", "Si", "Si", "Si", "Si", "Zr", "Zr", "Zr", "Zr", "Zr", "Zr", "Zr", "Zr", "Zr", "Zr"], "cartesian_positions_angstrom": [[-2.478, 3.705, -15.824], [-1.684, 10.348, -15.816], [-4.134, 15.323, -15.827], [0.821, 5.363, -15.807], [-4.981, 8.706, -15.793], [0.634, 9.858, -15.225], [-0.148, 3.211, -15.202], [-2.658, 8.179, -15.16], [-5.977, 6.539, -15.156], [-5.176, 13.205, -15.111], [1.871, 7.49, -14.431], [-0.616, 12.415, -14.374], [-7.311, 9.146, -14.375], [-3.961, 10.844, -14.313], [-1.442, 5.753, -14.28], [-1.859, 2.392, -13.31], [-1.069, 9.111, -13.222], [-4.374, 7.515, -13.156], [-3.534, 14.216, -13.192], [1.378, 4.152, -13.122], [-5.666, 9.956, -12.461], [0.34, 6.846, -12.403], [3.489, 8.317, -12.426], [-2.338, 11.801, -12.358], [-3.309, 4.949, -12.35], [-0.988, 4.297, -11.583], [-2.63, 8.19, -11.278], [-6.028, 6.353, -10.595], [2.099, 5.727, -10.376], [2.078, 10.18, -10.382], [-6.317, 11.014, -10.152], [-2.166, 10.449, -10.044], [-1.974, 6.203, -9.766], [-4.048, 14.567, -8.838], [0.044, 10.384, -8.634], [-0.066, 2.078, -8.64], [-4.274, 10.499, -8.542], [-4.282, 6.162, -8.553], [0.243, 6.216, -8.473], [-0.029, 12.431, -7.213], [-4.205, 8.311, -7.265], [-4.139, 12.597, -7.278], [0.023, -0.038, -7.359], [0.002, 4.12, -7.204], [0.049, 8.328, -7.217], [-2.098, 12.461, -5.889], [-6.265, 8.305, -5.918], [-6.209, 12.471, -5.897], [2.137, 8.32, -5.914], [-2.092, 4.156, -5.894], [-2.086, 8.31, -5.938], [-2.078, 10.389, -4.298], [-6.233, 6.233, -4.298], [-6.233, 10.389, -4.298], [2.078, 6.233, -4.298], [2.078, 10.389, -4.298], [-2.078, 6.233, -4.298], [0.0, 10.389, -2.695], [-4.156, 6.233, -2.695], [-4.156, 10.389, -2.695], [-4.156, 14.545, -2.695], [0.0, 2.078, -2.695], [0.0, 6.233, -2.695], [0.0, 12.467, -1.348], [-4.156, 8.311, -1.348], [-4.156, 12.467, -1.348], [0.0, 0.0, -1.348], [0.0, 4.156, -1.348], [0.0, 8.311, -1.348], [-2.078, 12.467, 0.0], [-6.233, 8.311, 0.0], [-6.233, 12.467, 0.0], [2.078, 8.311, 0.0], [-2.078, 4.156, 0.0], [-2.078, 8.311, 0.0], [-2.078, 10.389, 1.603], [-6.233, 6.233, 1.603], [-6.233, 10.389, 1.603], [2.078, 6.233, 1.603], [2.078, 10.389, 1.603], [-2.078, 6.233, 1.603], [0.0, 10.389, 3.206], [-4.156, 6.233, 3.206], [-4.156, 10.389, 3.206], [-4.156, 14.545, 3.206], [0.0, 2.078, 3.206], [0.0, 6.233, 3.206], [0.0, 12.467, 4.554], [-4.156, 8.311, 4.554], [-4.156, 12.467, 4.554], [0.0, 0.0, 4.554], [0.0, 4.156, 4.554], [0.0, 8.311, 4.554], [-2.08, 12.483, 5.964], [-6.221, 8.354, 5.942], [-6.233, 12.448, 5.884], [2.082, 8.341, 5.814], [-2.069, 4.114, 5.935], [-2.106, 8.254, 5.933], [2.11, 6.279, 7.358], [-1.986, 1.999, 7.51], [-2.117, 10.341, 7.51], [-2.09, 6.174, 7.561], [-2.126, 14.606, 7.57], [-6.29, 10.44, 7.575], [0.035, 10.0, 8.995], [0.112, 6.146, 9.018], [-4.259, 14.95, 9.064], [-4.183, 10.71, 9.145], [-4.187, 5.965, 9.17], [-0.017, 1.953, 9.27], [-0.022, 12.047, 10.23], [-4.355, 12.888, 10.266], [-0.032, 4.116, 10.341], [0.247, 8.06, 10.522], [-7.962, 8.305, 10.976], [-5.136, 9.542, 11.31], [-3.794, 6.776, 11.49], [-2.249, 4.306, 11.648], [-6.281, 12.3, 11.808], [-2.78, 13.815, 11.912], [-1.585, 11.311, 11.947], [2.061, 8.467, 12.208], [-1.276, 7.218, 12.28], [-5.966, 7.61, 13.254], [-5.11, 14.365, 13.277], [0.771, 10.842, 13.292], [-2.62, 9.312, 13.312], [-0.151, 4.534, 13.353], [-2.969, 5.929, 14.21], [-5.552, 10.976, 14.242], [-2.167, 12.598, 14.324], [-0.488, 0.957, 14.321], [0.363, 7.634, 14.383], [-4.318, 8.535, 15.217], [-1.791, 3.528, 15.23], [-3.472, 15.198, 15.252], [1.54, 5.262, 15.273], [-0.951, 10.146, 15.266], [-4.454, 12.984, 15.731], [-5.258, 6.337, 15.74], [0.554, 3.05, 15.748], [-1.978, 7.994, 15.805], [1.416, 9.666, 15.84], [0.102, 12.233, 16.724], [-6.562, 8.929, 16.726], [-0.749, 5.592, 16.747], [-3.247, 10.566, 16.72], [2.604, 7.265, 16.777], [-0.319, 8.903, 17.813], [-2.81, 13.887, 17.778], [-1.134, 2.275, 17.809], [-3.659, 7.242, 17.799], [-6.138, 12.236, 17.789], [-1.535, 11.335, 18.736], [-4.019, 16.333, 18.757], [-2.37, 4.695, 18.747], [-4.86, 9.678, 18.738], [0.951, 6.357, 18.758], [1.952, 8.534, 19.344], [-4.697, 5.201, 19.316], [-7.192, 10.192, 19.324], [-1.38, 6.868, 19.332], [-3.873, 11.851, 19.309], [0.747, 10.96, 20.263], [-5.906, 7.628, 20.253], [-0.098, 4.299, 20.267], [-2.592, 9.286, 20.263], [-5.087, 14.282, 20.258], [0.304, 7.65, 21.341], [-2.181, 12.636, 21.293], [-0.511, 0.999, 21.339], [-3.004, 5.993, 21.326], [-5.514, 10.959, 21.311]]}, "structure_relaxed_in_r2scan": {"lattice_angstrom": [[4.156, 8.311, 0.0], [-8.311, 8.311, 0.0], [3.2, -5.134, 38.034]], "species": ["Si", "Si", "Si", "Si", "Si", "Si", "Si", "Si", "Si", "Si", "Zr", "Zr", "Zr", "Zr", "Zr", "Zr", "Zr", "Zr", "Zr", "Zr", "As", "As", "As", "As", "As", "As", "As", "In", "In", "In", "In", "In", "In", "As", "As", "As", "As", "As", "As", "Al", "Al", "Al", "Al", "Al", "Al", "As", "As", "As", "As", "As", "As", "In", "In", "In", "In", "In", "In", "As", "As", "As", "As", "As", "As", "Al", "Al", "Al", "Al", "Al", "Al", "As", "As", "As", "As", "As", "As", "In", "In", "In", "In", "In", "In", "As", "As", "As", "As", "As", "As", "Al", "Al", "Al", "Al", "Al", "Al", "As", "As", "As", "As", "As", "As", "In", "In", "In", "In", "In", "In", "As", "As", "As", "As", "As", "As", "Al", "Al", "Al", "Al", "Al", "In", "Al", "As", "As", "As", "As", "As", "As", "Zr", "Zr", "Zr", "Zr", "Zr", "Zr", "Zr", "Zr", "Zr", "Zr", "Si", "Si", "Si", "Si", "Si", "Si", "Si", "Si", "Si", "Si", "Zr", "Zr", "Zr", "Zr", "Zr", "Zr", "Zr", "Zr", "Zr", "Zr", "Si", "Si", "Si", "Si", "Si", "Si", "Si", "Si", "Si", "Si", "Zr", "Zr", "Zr", "Zr", "Zr", "Zr", "Zr", "Zr", "Zr", "Zr"], "cartesian_positions_angstrom": [[-2.473, 3.676, -15.846], [-1.678, 10.322, -15.823], [-4.129, 15.3, -15.855], [0.818, 5.338, -15.839], [-4.987, 8.677, -15.823], [0.642, 9.831, -15.203], [-0.146, 3.17, -15.202], [-2.662, 8.151, -15.178], [-5.969, 6.511, -15.159], [-5.167, 13.178, -15.125], [1.895, 7.443, -14.468], [-0.612, 12.367, -14.389], [-7.304, 9.112, -14.4], [-3.958, 10.796, -14.342], [-1.455, 5.73, -14.347], [-1.843, 2.382, -13.294], [-1.103, 9.054, -13.208], [-4.366, 7.514, -13.15], [-3.538, 14.218, -13.194], [1.402, 4.137, -13.166], [-5.68, 9.954, -12.462], [0.305, 6.845, -12.423], [3.486, 8.231, -12.405], [-2.365, 11.801, -12.364], [-3.328, 5.006, -12.382], [-0.949, 4.376, -11.66], [-2.69, 8.213, -11.202], [-6.025, 6.366, -10.574], [2.127, 5.763, -10.406], [2.026, 10.237, -10.381], [-6.286, 11.004, -10.148], [-2.177, 10.481, -10.049], [-1.95, 6.206, -9.775], [-4.038, 14.563, -8.804], [0.016, 10.397, -8.608], [-0.073, 2.103, -8.652], [-4.27, 10.507, -8.507], [-4.26, 6.16, -8.541], [0.261, 6.22, -8.466], [-0.03, 12.437, -7.199], [-4.196, 8.309, -7.263], [-4.148, 12.598, -7.25], [0.031, -0.021, -7.361], [0.0, 4.13, -7.2], [0.045, 8.33, -7.218], [-2.101, 12.464, -5.87], [-6.257, 8.311, -5.909], [-6.219, 12.472, -5.877], [2.139, 8.324, -5.91], [-2.091, 4.158, -5.883], [-2.083, 8.312, -5.926], [-2.078, 10.389, -4.298], [-6.233, 6.233, -4.298], [-6.233, 10.389, -4.298], [2.078, 6.233, -4.298], [2.078, 10.389, -4.298], [-2.078, 6.233, -4.298], [0.0, 10.389, -2.695], [-4.156, 6.233, -2.695], [-4.156, 10.389, -2.695], [-4.156, 14.545, -2.695], [0.0, 2.078, -2.695], [0.0, 6.233, -2.695], [0.0, 12.467, -1.348], [-4.156, 8.311, -1.348], [-4.156, 12.467, -1.348], [0.0, 0.0, -1.348], [0.0, 4.156, -1.348], [0.0, 8.311, -1.348], [-2.078, 12.467, 0.0], [-6.233, 8.311, 0.0], [-6.233, 12.467, 0.0], [2.078, 8.311, 0.0], [-2.078, 4.156, 0.0], [-2.078, 8.311, 0.0], [-2.078, 10.389, 1.603], [-6.233, 6.233, 1.603], [-6.233, 10.389, 1.603], [2.078, 6.233, 1.603], [2.078, 10.389, 1.603], [-2.078, 6.233, 1.603], [0.0, 10.389, 3.206], [-4.156, 6.233, 3.206], [-4.156, 10.389, 3.206], [-4.156, 14.545, 3.206], [0.0, 2.078, 3.206], [0.0, 6.233, 3.206], [0.0, 12.467, 4.554], [-4.156, 8.311, 4.554], [-4.156, 12.467, 4.554], [0.0, 0.0, 4.554], [0.0, 4.156, 4.554], [0.0, 8.311, 4.554], [-2.081, 12.487, 5.954], [-6.222, 8.361, 5.943], [-6.236, 12.459, 5.886], [2.081, 8.347, 5.817], [-2.07, 4.123, 5.932], [-2.107, 8.252, 5.928], [2.101, 6.289, 7.373], [-1.978, 2.008, 7.512], [-2.124, 10.342, 7.503], [-2.109, 6.176, 7.571], [-2.139, 14.604, 7.573], [-6.275, 10.452, 7.582], [0.029, 9.996, 8.98], [0.093, 6.188, 9.028], [-4.264, 14.981, 9.071], [-4.173, 10.726, 9.152], [-4.205, 5.958, 9.185], [-0.013, 1.961, 9.27], [-0.02, 12.031, 10.236], [-4.354, 12.906, 10.27], [-0.006, 4.142, 10.325], [0.235, 8.104, 10.561], [-7.936, 8.335, 11.026], [-5.125, 9.533, 11.324], [-3.825, 6.75, 11.522], [-2.246, 4.313, 11.622], [-6.256, 12.326, 11.824], [-2.753, 13.847, 11.901], [-1.581, 11.272, 11.943], [2.064, 8.496, 12.222], [-1.244, 7.133, 12.314], [-6.0, 7.634, 13.252], [-5.099, 14.392, 13.279], [0.803, 10.852, 13.302], [-2.588, 9.235, 13.266], [-0.152, 4.502, 13.361], [-2.971, 5.937, 14.239], [-5.579, 10.956, 14.245], [-2.168, 12.618, 14.311], [-0.463, 0.981, 14.346], [0.37, 7.633, 14.4], [-4.308, 8.522, 15.206], [-1.773, 3.52, 15.246], [-3.47, 15.192, 15.258], [1.548, 5.261, 15.263], [-0.95, 10.13, 15.234], [-4.446, 12.98, 15.735], [-5.264, 6.343, 15.747], [0.562, 3.058, 15.775], [-1.978, 8.002, 15.818], [1.415, 9.681, 15.842], [0.098, 12.234, 16.684], [-6.556, 8.928, 16.714], [-0.742, 5.59, 16.717], [-3.248, 10.583, 16.68], [2.6, 7.274, 16.742], [-0.324, 8.917, 17.801], [-2.805, 13.894, 17.784], [-1.132, 2.283, 17.804], [-3.658, 7.243, 17.796], [-6.135, 12.249, 17.797], [-1.535, 11.341, 18.689], [-4.02, 16.331, 18.719], [-2.369, 4.699, 18.708], [-4.857, 9.686, 18.694], [0.953, 6.357, 18.718], [1.945, 8.538, 19.319], [-4.7, 5.202, 19.292], [-7.19, 10.196, 19.302], [-1.383, 6.879, 19.308], [-3.873, 11.858, 19.289], [0.744, 10.959, 20.198], [-5.904, 7.632, 20.185], [-0.099, 4.31, 20.217], [-2.594, 9.294, 20.195], [-5.085, 14.28, 20.206], [0.3, 7.646, 21.303], [-2.174, 12.632, 21.259], [-0.512, 0.993, 21.298], [-3.007, 5.992, 21.283], [-5.507, 10.967, 21.278]]}}, {"contact_face": "(011)", "contact_strains_percent": [0.6, -6.2], "area_angstrom2": 86.3, "formula": "Al20As46In21Si32Zr41", "electron_barrier_eV": 0.43, "hole_barrier_eV": 0.93, "interface_energy_J_per_m2": 0.52, "rough_electron_barriers_at_the_semiconductors_upper_and_lower_faces_from_the_field_in_its_middle_eV": [0.57, 0.3], "k_mesh": [4, 4, 1], "largest_force_eV_per_angstrom": 0.095, "relaxation_settled": true, "thickest_mixed_layer_angstrom": 0.7, "contact_atoms": 73, "contact_atoms_over_3.6_angstrom_from_the_semiconductors": 52, "structure_from_the_learned_potential": {"lattice_angstrom": [[4.156, 8.311, 0.0], [-8.311, 4.156, 0.0], [-2.193, -3.722, 40.089]], "species": ["Zr", "Zr", "Zr", "Zr", "Si", "Si", "Si", "Si", "Si", "Si", "Si", "Si", "Zr", "Zr", "Zr", "Zr", "Zr", "Zr", "Zr", "Zr", "As", "As", "As", "As", "As", "In", "Zr", "In", "In", "In", "In", "As", "As", "As", "As", "As", "In", "Al", "Al", "Al", "Al", "Al", "As", "As", "As", "As", "As", "In", "In", "In", "In", "In", "As", "As", "As", "As", "As", "Al", "Al", "Al", "Al", "Al", "As", "As", "As", "As", "As", "In", "In", "In", "In", "In", "As", "As", "As", "As", "As", "Al", "Al", "Al", "Al", "Al", "As", "As", "As", "As", "As", "In", "In", "In", "In", "In", "As", "As", "As", "As", "As", "Al", "Al", "Al", "Al", "Al", "As", "As", "As", "As", "As", "As", "Zr", "Zr", "Zr", "Zr", "Zr", "Zr", "Zr", "Zr", "Si", "Si", "Si", "Si", "Si", "Si", "Si", "Si", "Zr", "Zr", "Zr", "Zr", "Zr", "Zr", "Zr", "Zr", "Si", "Si", "Si", "Si", "Si", "Si", "Si", "Si", "Zr", "Zr", "Zr", "Zr", "Zr", "Zr", "Zr", "Zr", "Si", "Si", "Si", "Si", "Si", "Si", "Si", "Si", "Zr", "Zr", "Zr", "Zr"], "cartesian_positions_angstrom": [[0.652, 1.852, -16.554], [-4.2, 6.091, -16.548], [-1.426, 8.074, -16.524], [2.003, 8.17, -16.511], [-1.712, 5.375, -15.736], [0.163, 10.148, -15.743], [-6.06, 8.02, -15.697], [-3.803, 11.646, -15.72], [-5.95, 4.555, -15.091], [-3.777, 8.274, -14.984], [-1.627, 2.053, -14.964], [0.221, 6.658, -14.852], [-0.013, 4.027, -14.117], [2.706, 6.056, -14.132], [-3.497, 3.911, -14.077], [-2.102, 10.256, -14.157], [-2.196, 6.792, -13.548], [0.792, 8.882, -13.485], [0.099, 0.61, -13.507], [-5.483, 6.594, -13.415], [-5.797, 4.025, -12.298], [-1.756, 4.447, -11.977], [1.718, 4.294, -11.877], [-1.202, 8.748, -11.782], [2.566, 7.758, -11.801], [-3.903, 9.019, -12.064], [0.135, 6.351, -11.576], [-3.304, 6.316, -10.89], [-2.335, 2.042, -10.724], [-6.494, 6.03, -10.31], [-1.899, 10.782, -10.079], [-3.886, 10.388, -8.376], [-0.264, 6.264, -8.758], [-0.284, 2.046, -8.799], [-4.362, 6.196, -8.569], [-3.979, 2.096, -8.581], [2.221, 6.289, -9.544], [-4.099, 4.128, -7.224], [-4.141, 8.243, -7.163], [-0.006, 0.112, -7.215], [-0.05, 4.151, -7.399], [-0.009, 8.286, -7.31], [-6.21, 4.178, -5.912], [-6.294, 8.309, -5.957], [2.054, 8.303, -5.919], [-2.033, 4.166, -5.909], [-2.043, 8.291, -5.895], [-2.078, 10.389, -4.298], [-6.233, 6.233, -4.298], [2.078, 6.233, -4.298], [-2.078, 2.078, -4.298], [-2.078, 6.233, -4.298], [-4.156, 2.078, -2.695], [-4.156, 6.233, -2.695], [-4.156, 10.389, -2.695], [0.0, 2.078, -2.695], [0.0, 6.233, -2.695], [-4.156, 4.156, -1.348], [-4.156, 8.311, -1.348], [0.0, 0.0, -1.348], [0.0, 4.156, -1.348], [0.0, 8.311, -1.348], [-6.233, 4.156, 0.0], [-6.233, 8.311, 0.0], [2.078, 8.311, 0.0], [-2.078, 4.156, 0.0], [-2.078, 8.311, 0.0], [-2.078, 10.389, 1.603], [-6.233, 6.233, 1.603], [2.078, 6.233, 1.603], [-2.078, 2.078, 1.603], [-2.078, 6.233, 1.603], [-4.156, 2.078, 3.206], [-4.156, 6.233, 3.206], [-4.156, 10.389, 3.206], [0.0, 2.078, 3.206], [0.0, 6.233, 3.206], [-4.156, 4.156, 4.554], [-4.156, 8.311, 4.554], [0.0, 0.0, 4.554], [0.0, 4.156, 4.554], [0.0, 8.311, 4.554], [-6.232, 4.139, 5.906], [-6.226, 8.325, 5.953], [2.084, 8.285, 5.887], [-2.078, 4.123, 5.893], [-2.093, 8.338, 5.913], [-2.132, 6.22, 7.435], [-1.977, 2.034, 7.48], [-6.187, 6.203, 7.508], [-2.168, 10.406, 7.552], [2.059, 6.274, 7.562], [0.041, 10.321, 8.983], [-0.11, 6.19, 9.079], [0.08, 1.984, 9.149], [-4.117, 6.258, 9.163], [-4.216, 10.569, 9.24], [-4.015, 4.048, 10.324], [-0.161, 8.297, 10.352], [0.107, 4.102, 10.376], [-4.283, 8.422, 10.422], [0.008, 0.155, 10.858], [-1.962, 3.435, 11.653], [-2.21, 9.048, 11.724], [1.799, 7.799, 11.756], [-5.852, 3.95, 11.862], [1.985, 4.153, 12.038], [-2.055, 5.937, 12.518], [-3.947, 7.699, 13.401], [-1.686, 1.491, 13.414], [-0.395, 7.877, 13.413], [-6.733, 5.843, 13.426], [-3.833, 4.302, 13.926], [-2.409, 10.589, 13.99], [2.394, 6.306, 14.001], [-0.336, 4.393, 14.029], [0.07, 10.03, 14.853], [4.065, 8.305, 14.892], [-2.188, 6.304, 14.952], [-6.195, 7.913, 15.034], [-4.192, 9.156, 15.634], [-2.122, 2.945, 15.632], [0.168, 6.496, 15.639], [-6.099, 4.419, 15.639], [1.74, 8.558, 16.453], [-4.481, 6.451, 16.459], [-1.682, 8.475, 16.452], [0.362, 2.209, 16.473], [-4.452, 3.018, 17.234], [1.789, 5.113, 17.294], [-1.643, 5.015, 17.26], [-3.729, 11.242, 17.26], [-4.021, 8.574, 18.066], [-1.955, 2.35, 18.068], [-0.057, 7.064, 18.066], [-6.287, 4.972, 18.065], [0.034, 3.603, 18.803], [-2.045, 9.836, 18.794], [-3.949, 5.145, 18.797], [2.282, 7.258, 18.8], [0.447, 9.189, 19.625], [-5.78, 7.098, 19.636], [-2.347, 7.174, 19.631], [-0.265, 0.955, 19.635], [-2.314, 3.721, 20.389], [-4.402, 9.967, 20.376], [0.476, 5.737, 20.386], [-5.759, 3.644, 20.386], [-1.901, 9.306, 21.211], [0.176, 3.08, 21.228], [2.085, 7.774, 21.221], [-4.156, 5.654, 21.214], [2.147, 4.332, 21.941], [-4.065, 2.247, 21.949], [-1.816, 5.845, 21.952], [-3.895, 12.094, 21.953], [-1.562, 1.592, 22.809], [-3.665, 7.799, 22.718], [-0.222, 7.886, 22.746], [-6.459, 5.82, 22.772]]}, "structure_relaxed_in_r2scan": {"lattice_angstrom": [[4.156, 8.311, 0.0], [-8.311, 4.156, 0.0], [-2.159, -3.726, 40.137]], "species": ["Zr", "Zr", "Zr", "Zr", "Si", "Si", "Si", "Si", "Si", "Si", "Si", "Si", "Zr", "Zr", "Zr", "Zr", "Zr", "Zr", "Zr", "Zr", "As", "As", "As", "As", "As", "In", "Zr", "In", "In", "In", "In", "As", "As", "As", "As", "As", "In", "Al", "Al", "Al", "Al", "Al", "As", "As", "As", "As", "As", "In", "In", "In", "In", "In", "As", "As", "As", "As", "As", "Al", "Al", "Al", "Al", "Al", "As", "As", "As", "As", "As", "In", "In", "In", "In", "In", "As", "As", "As", "As", "As", "Al", "Al", "Al", "Al", "Al", "As", "As", "As", "As", "As", "In", "In", "In", "In", "In", "As", "As", "As", "As", "As", "Al", "Al", "Al", "Al", "Al", "As", "As", "As", "As", "As", "As", "Zr", "Zr", "Zr", "Zr", "Zr", "Zr", "Zr", "Zr", "Si", "Si", "Si", "Si", "Si", "Si", "Si", "Si", "Zr", "Zr", "Zr", "Zr", "Zr", "Zr", "Zr", "Zr", "Si", "Si", "Si", "Si", "Si", "Si", "Si", "Si", "Zr", "Zr", "Zr", "Zr", "Zr", "Zr", "Zr", "Zr", "Si", "Si", "Si", "Si", "Si", "Si", "Si", "Si", "Zr", "Zr", "Zr", "Zr"], "cartesian_positions_angstrom": [[0.638, 1.861, -16.559], [-4.207, 6.084, -16.561], [-1.437, 8.089, -16.537], [1.998, 8.162, -16.539], [-1.732, 5.388, -15.74], [0.155, 10.142, -15.736], [-6.069, 8.012, -15.694], [-3.813, 11.646, -15.74], [-5.953, 4.56, -15.078], [-3.781, 8.278, -14.992], [-1.641, 2.042, -14.972], [0.219, 6.664, -14.904], [-0.04, 4.042, -14.122], [2.696, 6.048, -14.154], [-3.5, 3.918, -14.077], [-2.112, 10.27, -14.16], [-2.167, 6.811, -13.542], [0.798, 8.858, -13.486], [0.067, 0.595, -13.524], [-5.484, 6.602, -13.394], [-5.822, 4.048, -12.321], [-1.75, 4.454, -11.982], [1.682, 4.28, -11.876], [-1.204, 8.779, -11.782], [2.551, 7.746, -11.793], [-3.909, 9.058, -12.104], [0.131, 6.387, -11.578], [-3.257, 6.356, -10.87], [-2.382, 2.047, -10.723], [-6.402, 6.043, -10.274], [-1.899, 10.819, -10.075], [-3.909, 10.36, -8.39], [-0.292, 6.262, -8.735], [-0.263, 2.045, -8.819], [-4.289, 6.203, -8.527], [-3.996, 2.096, -8.542], [2.192, 6.19, -9.576], [-4.093, 4.128, -7.196], [-4.135, 8.243, -7.137], [-0.015, 0.104, -7.243], [-0.048, 4.14, -7.406], [-0.007, 8.277, -7.296], [-6.223, 4.173, -5.909], [-6.295, 8.309, -5.945], [2.062, 8.305, -5.91], [-2.022, 4.159, -5.889], [-2.037, 8.299, -5.873], [-2.078, 10.389, -4.298], [-6.233, 6.233, -4.298], [2.078, 6.233, -4.298], [-2.078, 2.078, -4.298], [-2.078, 6.233, -4.298], [-4.156, 2.078, -2.695], [-4.156, 6.233, -2.695], [-4.156, 10.389, -2.695], [0.0, 2.078, -2.695], [0.0, 6.233, -2.695], [-4.156, 4.156, -1.348], [-4.156, 8.311, -1.348], [0.0, 0.0, -1.348], [0.0, 4.156, -1.348], [0.0, 8.311, -1.348], [-6.233, 4.156, 0.0], [-6.233, 8.311, 0.0], [2.078, 8.311, 0.0], [-2.078, 4.156, 0.0], [-2.078, 8.311, 0.0], [-2.078, 10.389, 1.603], [-6.233, 6.233, 1.603], [2.078, 6.233, 1.603], [-2.078, 2.078, 1.603], [-2.078, 6.233, 1.603], [-4.156, 2.078, 3.206], [-4.156, 6.233, 3.206], [-4.156, 10.389, 3.206], [0.0, 2.078, 3.206], [0.0, 6.233, 3.206], [-4.156, 4.156, 4.554], [-4.156, 8.311, 4.554], [0.0, 0.0, 4.554], [0.0, 4.156, 4.554], [0.0, 8.311, 4.554], [-6.231, 4.138, 5.89], [-6.223, 8.342, 5.938], [2.081, 8.286, 5.872], [-2.084, 4.136, 5.878], [-2.096, 8.352, 5.906], [-2.14, 6.233, 7.43], [-2.003, 2.042, 7.454], [-6.181, 6.211, 7.482], [-2.198, 10.419, 7.559], [2.071, 6.287, 7.571], [0.027, 10.339, 8.962], [-0.115, 6.211, 9.058], [0.068, 2.024, 9.076], [-4.131, 6.271, 9.152], [-4.226, 10.649, 9.26], [-4.003, 4.063, 10.323], [-0.214, 8.321, 10.342], [0.103, 4.114, 10.351], [-4.318, 8.462, 10.391], [-0.044, 0.331, 10.936], [-1.944, 3.408, 11.635], [-2.264, 9.057, 11.693], [1.73, 7.819, 11.744], [-5.804, 3.943, 11.883], [1.978, 4.139, 12.011], [-2.055, 5.936, 12.516], [-3.944, 7.674, 13.412], [-1.652, 1.469, 13.404], [-0.422, 7.876, 13.414], [-6.742, 5.803, 13.423], [-3.811, 4.3, 13.962], [-2.388, 10.585, 13.993], [2.404, 6.311, 13.978], [-0.36, 4.382, 14.028], [0.087, 10.006, 14.88], [4.068, 8.278, 14.909], [-2.201, 6.292, 14.97], [-6.196, 7.915, 15.014], [-4.184, 9.15, 15.63], [-2.115, 2.919, 15.642], [0.177, 6.482, 15.634], [-6.088, 4.414, 15.638], [1.752, 8.527, 16.456], [-4.486, 6.438, 16.461], [-1.682, 8.475, 16.458], [0.363, 2.205, 16.458], [-4.45, 3.0, 17.243], [1.793, 5.09, 17.299], [-1.636, 5.014, 17.256], [-3.725, 11.232, 17.275], [-4.013, 8.565, 18.073], [-1.955, 2.342, 18.078], [-0.053, 7.054, 18.072], [-6.285, 4.955, 18.079], [0.039, 3.592, 18.816], [-2.027, 9.83, 18.811], [-3.93, 5.138, 18.804], [2.293, 7.241, 18.814], [0.458, 9.189, 19.644], [-5.774, 7.098, 19.639], [-2.331, 7.16, 19.649], [-0.256, 0.93, 19.643], [-2.298, 3.706, 20.419], [-4.375, 9.951, 20.409], [0.488, 5.738, 20.405], [-5.746, 3.65, 20.417], [-1.882, 9.294, 21.236], [0.187, 3.066, 21.246], [2.094, 7.761, 21.25], [-4.142, 5.658, 21.237], [2.174, 4.325, 21.971], [-4.042, 2.237, 21.979], [-1.799, 5.848, 21.978], [-3.874, 12.091, 21.978], [-1.547, 1.587, 22.841], [-3.636, 7.804, 22.766], [-0.198, 7.876, 22.797], [-6.44, 5.811, 22.805]]}}], "notes_on_the_results": {"notes": ["in cells 1 and 2 the two interfaces together are rich in the semiconductor's anions, as the search could choose among a face's endings and add atoms; a real contact with fewer to draw on could have another barrier", "the search could add or remove atoms at the chemical potentials given, as if from a reservoir, and the interface energy includes what that gained; had the two crystals been their only source, with pure elements left over or the alloy's proportions shifted, the same cells would give 1.53 J/m², or less if those elements reacted in turn", "along (001) this ordered alloy is a stack of pure planes, and the search tried only three of each face's four endings, so which parent compound's layer meets the contact, and a surplus of up to a plane, may come from that limit or from only a slight preference"]}, "run_times": ["structure search with the learned potential PET-MAD, 2 runs (160 to 174 atoms): 699 to 1,059 s each on 16 vCPUs (AMD EPYC).", "r²SCAN relaxation in our DFT code, 2 runs (160 to 174 atoms): 546 to 816 s each on 16 vCPUs (Intel Xeon).", "r²SCAN single point in our DFT code (174 atoms): 184 s on 60 vCPUs (AMD EPYC).", "r²SCAN single point in our DFT code (160 atoms): 189 s on 60 vCPUs (AMD EPYC)."]}